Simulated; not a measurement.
{"formula": "BaYCuSe3", "space_group": "Cmcm", "property": "point defect", "of": {"defect": "Co on Cu's site"}, "method": {"name": "r²SCAN+rVV10 supercell at one k-point, searched from several starting structures in PBEsol, corrected for its size, and set against HSE06's band edges", "program": "VASP 6.6.1, with our DFT code for the band edges and the permittivity, and pydefect 0.10.1 for the correction", "known_error": "Twenty-nine levels of Ti to Cu, nearly all in tetrahedral semiconductors, were 0.2 eV from measured ones on average, but both in gaps of over 3.5 eV were 0.8 too high; formation energies were 0.5 eV off for Schottky and Frenkel pairs, nearly all in halides, and a like calculation of neutral oxygen vacancies was 0.8 eV off."}, "notes": ["Charges from +4 to −2 were calculated, in a supercell of 60 atoms whose images lie 10.6 Å apart. There, at one mean-value k-point, away from Γ, VASP relaxed 37 defect structures with PBEsol, and then, with r²SCAN+rVV10, the best at each charge that the defect held. A relaxation stops, often at its first step in the second functional, once it is predicted to gain under 4 meV more in the first or 8 meV in the second, and that gain is counted. One that runs out of steps may have up to 50 meV left. The size correction (after Kumagai and Oba) uses a static permittivity of 12.4 to 15.9 by axis.", "Only the nearest neighbours are listed, so longer bonds may be left out.", "The remaining notes are on the crystal's structure and ground state.", "r²SCAN+rVV10 puts Cu's and Ag's filled d levels too high, so such a compound's gap is typically 0.6 to 1.1 eV too narrow, and can close."], "caution": "Some of these results are doubtful; see the notes after them.", "structure": {"cell": {"a": 4.148, "b": 13.908, "c": 10.591}, "sites": [["Ba", "4c", 0, 0.2538, 0.25], ["Y", "4a", 0, 0, 0], ["Cu", "4c", 0, 0.533, 0.25], ["Se", "4c", 0, 0.9321, 0.25], ["Se", "8f", 0, 0.3648, 0.5616]], "relaxed_in": "r²SCAN+rVV10", "starting_structure": "a calculated one from the Materials Project"}, "values": {"host_band_gap_eV": 1.78, "stable_charges": [1, 0], "further_charges_may_be_stable": true, "transition_levels": [{"charges": "+1/0", "above_valence_band_eV": 0.9, "below_conduction_band_eV": 0.87}], "formation_energy_with_fermi_level_at_valence_band_top_eV": {"+1": -0.63, "0": 0.27}, "formation_energy_with_fermi_level_in_mid_gap_eV": 0.26, "growth_for_these_energies": {"favours_the_defect": "most", "chemical_potentials_from_elements_at_0_K_eV": {"Co": 0.0, "Cu": -0.32}, "in_equilibrium_with": ["elemental Co", "solid BaY₂Se₄ from the Materials Project", "solid BaSe from the Materials Project", "solid Co₃Se₄ from the Materials Project"]}, "unpaired_electrons": {"+1": 3, "0": 2}, "capture_of_a_carrier": {"charge_before": 0, "captures": "hole", "zero_phonon_line_eV": 0.9, "relaxation_energy_eV": 0.35, "mean_phonon_energy_meV": 20, "huang_rhys_factor": 17.3, "classical_barrier_to_nonradiative_capture_eV": 0.22, "emission_peak_if_radiative_eV": 0.56, "emission_width_at_300_K_eV": 0.32}}, "ground_state": {"method": "r²SCAN+rVV10", "program": "our DFT code", "energy_above_hull_meV_per_atom": 0, "magnetic_order": "none"}, "notes_on_the_results": {"notes": ["Aligned by the mean electrostatic potential, HSE06's valence-band top lies 0.50 eV below r²SCAN+rVV10's, and its conduction-band bottom 0.09 eV above r²SCAN+rVV10's, whose gap is 1.19 eV with the supercell's settings. Unless it is said below, a deep level stays put while those edges move, so its depth changes by that edge's shift.", "At a charge of +1, with three unpaired electrons and 86% of the atoms' spin on one Co, it has 4 Se at 2.43 Å, where Cu had 4 Se at 2.45 to 2.50 Å. At a charge of 0, with two unpaired electrons and 95% of the atoms' spin on one Co, it has 4 Se at 2.44 to 2.53 Å, where Cu had 4 Se at 2.45 to 2.50 Å.", "At a charge of 0 the defect can capture a hole from the valence-band top, which frees 0.90 eV. The atoms then move, by 2.5 amu^½ Å in mass-weighted distance, and give 0.35 eV to phonons, so the emission peaks at 0.56 eV. Of that relaxation, 0.14 eV is the correction for the cell's size, mostly for the ions' polarisation beyond it. The motion and its forces are only those within the cell. By the forces that set off that motion, the phonons' mean energy is 20 meV, and so the Huang–Rhys factor is 17. That makes the band 0.20 eV wide at half its height in the cold, and 0.32 eV at 300 K. The two states' parabolas cross 0.22 eV up, which is the classical barrier to capture without light. Any error in HSE06's gap passes into these energies. Stiff modes rule the phonons' mean energy, so the Huang–Rhys factor is a lower bound. This isn't the light of a transition within Co's own d or f shells, which wasn't calculated. In our tests in GaN, this method's emission peaks were 0.15 to 0.9 eV too low.", "Where Co has a partly filled d or f shell, its levels are less sure, since r²SCAN misplaces such a shell. At a charge of +2 a state with two unpaired electrons lay lowest in PBEsol, but had some of its charge in a band. So the one that was kept, with no unpaired electrons, may be an excited state, and that charge more stable than it seems.", "These numbers aren't settled, and are only for information. With the Fermi level at the valence-band top, the formation energy came out at 1.13 eV at a charge of +4.", "With the Fermi level at the valence-band top, the formation energy is 0.73 eV at a charge of +2 and 5.08 eV at −2. By these runs those charges are never stable, and in a larger cell the defect may not keep them.", "With the Fermi level less than 0.63 eV above the valence-band top its energy is below zero, so it would form until it had pushed the Fermi level back."]}, "run_times": {"this_property": ["Our DFT code, r²SCAN single point, 2 runs (12 atoms): 16 s (144 k-points) and 19 s (48 k-points) on 4 vCPUs (AMD EPYC).", "Our DFT code, r²SCAN single point with band energies, 2 runs (12 atoms, 48 k-points): 17 s (bands at 8 k-points) and 29 s (bands at 52 k-points) on 4 vCPUs (AMD EPYC).", "Our DFT code, HSE06 single point with band energies (12 atoms, 81 k-points, bands at 2 k-points): 4.0 min on 16 vCPUs (AMD EPYC).", "Our DFT code, r²SCAN single point with band energies (12 atoms, 96 k-points, bands at 4 k-points): 18 s on 4 vCPUs (AMD EPYC).", "Our DFT code, r²SCAN DFPT Γ-point phonons, permittivity and Born charges with their ground state (12 atoms, 96 k-points, further k-points of its own for the field's response): 79 s on 16 vCPUs (AMD EPYC).", "pydefect, finite-size charge corrections, 39 runs: 2 to 3 s each on 4 vCPUs (AMD EPYC), summing to 94 s.", "Its runs, timed or not, include those on the perfect crystal, and any on an element, but not those behind its hull of competing phases."]}}